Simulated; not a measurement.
{"formula": "Zr2Ga", "space_group": "P6_3/mmc", "property": "electric field gradients and quadrupole couplings", "method": {"name": "r²SCAN", "program": "dft", "known_error": "In our tests on 74 crystals, 83 quadrupole couplings of various elements lay typically 10% from the measured ones, and within 25% four times in five, though small ones can be far off."}, "notes": ["The gradients are for atoms at rest. Vzz is the tensor's principal value of largest size. A coupling is the size of eQVzz/h, for the isotope's tabulated quadrupole moment Q (Stone, IAEA, INDC(NDS)-0833, 2021). A site's number counts its element's sites in the structure's order."], "caution": "Some of these results are doubtful; see the notes after them.", "values": {"sites": {"Zr1": {"Vzz_1e21_V_per_m2": 3.91, "asymmetry": 0.0, "isotope": "91Zr", "quadrupole_coupling_size_MHz": 16.6, "highest_NQR_line_MHz": 4.99}, "Zr2": {"Vzz_1e21_V_per_m2": 4.76, "asymmetry": 0.0, "isotope": "91Zr", "quadrupole_coupling_size_MHz": 20.3, "highest_NQR_line_MHz": 6.08}, "Ga": {"Vzz_1e21_V_per_m2": 1.62, "asymmetry": 0.0, "Vzz_axis": "along c (towards a neighbouring Zr)", "isotope": "69Ga", "quadrupole_coupling_size_MHz": 6.69, "highest_NQR_line_MHz": 3.35}}}, "structure": {"cell": {"a": 4.861, "c": 5.853}, "sites": [["Zr", "2a", 0, 0, 0], ["Zr", "2c", "1/3", "2/3", 0.25], ["Ga", "2d", "1/3", "2/3", 0.75]], "relaxed_in": "r²SCAN", "starting_structure": "a calculated one from the Alexandria database"}, "ground_state": {"method": "r²SCAN", "program": "dft", "energy_above_hull_meV_per_atom": 40, "magnetic_order": "none"}, "notes_on_the_results": {"notes": ["By Löwdin's projections, Ga's p orbital along the axis of Vzz holds 0.85 electrons, and the two across it 0.89 each on average. These counts move charge from anions to cations, so they compare only between sites with like neighbours, and to about 0.03 electron. In our tests an imbalance of under 0.2 electron followed the gradient poorly.", "At Zr1 and Zr2, a coarser mesh of k-points may change the gradient by up to a quarter, or by 0.04 × 10²¹ V/m² where it is small.", "The remaining notes are on the crystal's structure and ground state.", "The crystal lies 40 meV per atom above another structure of this formula, a measured one (COD 1524521) in space group I4/mcm."]}, "run_times": {"this_property": ["r²SCAN single point with electric field gradients, 2 runs (6 atoms): 22 s (1,859 k-points) and 41 s (4,046 k-points) on 4 vCPUs (Intel Xeon).", "r²SCAN single point (6 atoms, 900 k-points): 14 s on 4 vCPUs (Intel Xeon).", "Together these used 5.1 vCPU-minutes."]}}